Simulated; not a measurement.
{"formula": "AlN", "space_group": "F-43m", "property": "point defect", "of": {"defect": "Si on N's site"}, "method": {"name": "HSE06 supercell at one k-point, with the atoms held where r²SCAN left them after a search in PBEsol, and corrected for its size", "program": "VASP 6.6.1, with our DFT code for the band gap and the permittivities, and pydefect 0.10.1 for the correction", "known_error": "Only two deep acceptors' levels were checked, which were 0.06 and 0.13 eV deeper than measured."}, "notes": ["The remaining notes are on the crystal's structure and ground state.", "The gap in r²SCAN is typically 20 to 30% too narrow, by our tests."], "caution": "Some of these results are doubtful; see the notes after them.", "values": {"host_band_gap_eV": 4.55, "stable_charges": [3, 2, 1, 0, -1], "further_charges_may_be_stable": true, "transition_levels": [{"charges": "+3/+2", "above_valence_band_eV": 1.31, "below_conduction_band_eV": 3.24}, {"charges": "+2/+1", "above_valence_band_eV": 1.49, "below_conduction_band_eV": 3.06}, {"charges": "+1/0", "above_valence_band_eV": 2.25, "below_conduction_band_eV": 2.3}, {"charges": "0/-1", "above_valence_band_eV": 3.07, "below_conduction_band_eV": 1.49}]}, "measured": ["Measured on AlN (P63mc): defect level below the conduction band 200 meV (for Si, donor, activation energy, approximate).", "Measured on AlN (P63mc): defect level below the conduction band 250 meV, or 0.25 eV (for Si, donor).", "Measured on AlN (P63mc): defect level below the conduction band 0.32 eV (for Si, donor, activation energy, Hall effect).", "Measured on AlN (P63mc): defect level below the conduction band 250 meV (for Si, donor)."], "structure": {"cell": {"a": 4.37}, "sites": [["Al", "4a", 0, 0, 0], ["N", "4c", 0.25, 0.25, 0.25]], "relaxed_in": "r²SCAN", "starting_structure": "a calculated one from the Materials Cloud three-dimensional crystals database, as copied in the data set Massive Atomic Diversity"}, "ground_state": {"method": "r²SCAN", "program": "our DFT code", "energy_above_hull_meV_per_atom": 24, "magnetic_order": "none"}, "notes_on_the_results": {"notes": ["Charges from +3 to −1 were calculated, in a supercell of 72 atoms whose images lie 9.8 Å apart. There, at one mean-value k-point, away from Γ, VASP relaxed 15 defect structures with PBEsol, and then, with r²SCAN, the best at each charge that the defect held. A relaxation stops, often at its first step in the second functional, once it is predicted to gain under 4 meV more in the first or 8 meV in the second, and that gain is counted. One that runs out of steps may have up to 50 meV left. The size correction (after Kumagai and Oba) uses a static permittivity of 8.0.", "VASP then ran HSE06 on five of the defect's structures and on the perfect cell, with the atoms held. Those are the states that were stable in r²SCAN or might become so, and the hybrid hasn't tested any other charge. The valence-band top is the perfect cell's highest level, moved by r²SCAN's step from its k-point to the true top, and the gap of 4.6 eV is HSE06's by our DFT code.", "As the Fermi level rises through the gap, the defect's charge goes from +3 to +2, then +1, then 0, then −1. (+3/+2) lies 1.31 eV above the valence-band top and 3.24 eV below the conduction-band bottom. (+2/+1) lies 1.49 eV above the valence-band top and 3.06 eV below the conduction-band bottom. (+1/0) lies 2.25 eV above the valence-band top and 2.30 eV below the conduction-band bottom. (0/−1) lies 3.07 eV above the valence-band top and 1.49 eV below the conduction-band bottom.", "Counting from the valence-band top, the study from r²SCAN's energies, in the same gap, has (+3/+2) at 1.14 eV; (+2/+1) at 1.63 eV; (+1/0) at 2.41 eV; (0/−1) at 3.25 eV.", "At a charge of −1, it has 4 Al at 2.18 Å, where N had 4 Al at 1.89 Å. At a charge of 0, with one unpaired electron and 42% of the atoms' spin on one Si, it has 4 Al at 2.20 to 2.24 Å, where N had 4 Al at 1.89 Å. At a charge of +1, with two unpaired electrons and 44% of the atoms' spin on one Si, it has 4 Al at 2.27 to 2.30 Å, where N had 4 Al at 1.89 Å. At a charge of +2, with three unpaired electrons and 44% of the atoms' spin on one Si, it has 4 Al at 2.34 Å, where N had 4 Al at 1.89 Å. At a charge of +3, it has 2 N at 1.90 Å and 3 Al at 2.28 Å, where N had 4 Al at 1.89 Å (of which 1 Al is now 3.32 Å away), and lies 1.3 Å off the site.", "No charge more positive than +3 was calculated, though it may reach one, so a level may be missing. Each charge's spin was chosen in PBEsol, at a k-point that splits degenerate levels, so a higher one may be the true one. Only the nearest neighbours are listed, so longer bonds may be left out.", "The charge +2 is stable by only 0.09 eV, which is within this method's error, so it may not be stable at all. HSE06 often makes so wide a gap too narrow, by a few tenths of an eV or, in the widest, by over 2 eV, so levels may lie further from one edge or both than is given, and one just inside the true gap may be missed.", "The remaining notes are on the crystal's structure and ground state.", "The crystal lies 24 meV per atom above another structure of this formula, a measured one (COD 9008860) in space group P6_3mc."]}, "run_times": {"this_property": ["Our DFT code, r²SCAN single point (2 atoms, 432 k-points): 3 s on 4 vCPUs (Intel Xeon).", "Our DFT code, HSE06 single point with band energies (2 atoms, 6×6×6 k-mesh, bands at 1 k-point): 2 s on 16 vCPUs (Intel Xeon).", "Our DFT code, r²SCAN single point with band energies (2 atoms, 10×10×10 k-mesh, bands at 4 k-points): 6 s on 4 vCPUs (Intel Xeon).", "Our DFT code, r²SCAN DFPT Γ-point phonons, permittivity and Born charges with their ground state (2 atoms, 432 k-points, further k-points of its own for the field's response): 6 s on 4 vCPUs (Intel Xeon).", "pydefect, finite-size charge corrections, 21 runs: 2 to 3 s each on 4 vCPUs, summing to 52 s.", "Its runs, timed or not, include those on the perfect crystal, and the semilocal search for the defect's structures."]}}